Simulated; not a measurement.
{"material": "amorphous Ta₀.₉Er₀.₁O₂.₄ on GaN", "family": "amorphous insulators on GaN and silicon carbide", "design": {"channel": "GaN", "host": "Ta", "guest": "Er", "share": 0.1, "nitrogen": 0}, "what": "one cell of amorphous Ta₀.₉Er₀.₁O₂.₄", "formula": "Er3Ta27O72", "method": "Quenched from the melt with the learned potential PET-MAD, which also gave the vibrations, and relaxed with its cell in r²SCAN (our DFT code). The gap with vibrations is from one snapshot, so its difference from the gap at rest is noisy. A gap is at Γ. It passes over one filled level for every 20 anions, and up to as many empty ones that are spread over fewer than ten atoms. The optical permittivity is from r²SCAN in VASP.", "check_against_measurements": {"summary": "Barriers for holes were compared with 18 photoemission values from three groups, mostly of simple oxides on GaN. A change of insulator within one group's values was 0.63 eV off, against 1.03 eV for predicting no change, but among the metal oxides alone it was hardly better than predicting no change. Barriers for electrons failed the same check (1.6 eV off, no better than no change), and oxynitrides, the interface's own dipole and the other properties are unchecked.", "properties": {"barrier for holes": {"bar": "missed, with an error in a change of 0.63 eV, where 0.5 was allowed and predicting no change gives 1.03", "least_change_taken_as_resolved": "0.65 eV"}}, "failed": {"barrier for electrons": "an error in a change of 1.63 eV, against a bar of 0.50 and 1.60 for predicting no change"}}, "known_limit": "Against 12 measured cases on GaN and SiC, ten of this method's conduction edges were within about 0.8 eV, as often high as low. MgO's was about 3 eV too low, and that of an oxide of Al and Ti 1.5 eV too high. So a change in the barrier for electrons between insulators was no better than predicting none. Where our DFT code holds a lanthanide's 4f shell in the core, it uses pslibrary's PAW files with an added f projector. That projector was set by agreement with VASP, so a repeat in VASP isn't wholly independent.", "caveats": ["The learned potential treated Er as Y. DFT has Er with its 4f shell in the core, so the edges leave out any 4f levels.", "By our own rule, a cell is partly crystallised if its cations' strongest Bragg peak is over half a perfect crystal's. Glassy ones have 0.15 to 0.4 of it, and some lie between.", "The hybrid's gaps of these glasses can miss those of real films by about 2 eV either way. Silica's is 9.9 eV against a measured 8.9 (Afanas'ev and Stesmans, 2000), and MgO's barriers on GaN are 2.3 eV for holes and 0.1 for electrons, against a measured 1.2 and 2.8 (Supardan and colleagues, 2019)."], "quench_ps": 13.8, "partly_crystallised": false, "density_g_cm3": 7.251, "optical_permittivity_zz": 4.099, "gap_ev": {"r2scan": 3.819, "hse06": 4.896, "dielectric_dependent_pbe0": 5.607, "dielectric_dependent_pbe0_with_vibrations": 5.358}, "cations": {"Er": {"anions_around": 6.667, "median_bond_angstrom": 2.333}, "Ta": {"anions_around": 5.519, "median_bond_angstrom": 1.946}}, "largest_force_left_ev_angstrom": 0.059, "structure_from_learned_potential": {"lattice_angstrom": [[11.56, 0.0, 0.0], [0.0, 11.56, 0.0], [0.0, 0.0, 11.56]], "sites_fractional": [["Er", 0.5416, 0.5093, 0.6346], ["Ta", 0.713, 0.6055, 0.4315], ["O", 0.8834, 0.1245, 0.7276], ["O", 0.5008, 0.1714, 0.3501], ["Ta", 0.9557, 0.5868, 0.9895], ["O", 0.2432, 0.4319, 0.6405], ["O", 0.2944, 0.7775, 0.8953], ["Ta", 0.6423, 0.5949, 0.9596], ["O", 0.1169, 0.2836, 0.9228], ["O", 0.2863, 0.2422, 0.5021], ["Er", 0.4458, 0.9848, 0.3338], ["O", 0.6376, 0.1524, 0.0886], ["O", 0.3422, 0.5865, 0.5021], ["O", 0.5971, 0.4633, 0.0422], ["Ta", 0.0123, 0.1926, 0.797], ["Ta", 0.1387, 0.7508, 0.8637], ["O", 0.0678, 0.8439, 0.9903], ["O", 0.6284, 0.9349, 0.0231], ["O", 0.9217, 0.3381, 0.8517], ["O", 0.1372, 0.0885, 0.7811], ["Ta", 0.7724, 0.3889, 0.802], ["O", 0.46, 0.023, 0.8703], ["O", 0.1812, 0.6456, 0.7355], ["O", 0.2893, 0.2336, 0.2463], ["O", 0.1323, 0.621, 0.9892], ["O", 0.4704, 0.3367, 0.643], ["O", 0.6274, 0.0983, 0.6912], ["O", 0.6365, 0.5022, 0.8028], ["Ta", 0.1656, 0.1126, 0.2132], ["O", 0.5849, 0.6406, 0.3472], ["Ta", 0.9824, 0.2813, 0.0347], ["Ta", 0.7632, 0.1425, 0.6047], ["O", 0.1375, 0.3789, 0.4066], ["Ta", 0.4368, 0.7647, 0.8041], ["Ta", 0.4945, 0.0037, 0.685], ["O", 0.2901, 0.4772, 0.2708], ["O", 0.1886, 0.9734, 0.528], ["O", 0.7307, 0.7089, 0.8474], ["O", 0.9676, 0.6744, 0.843], ["Ta", 0.2839, 0.266, 0.982], ["Ta", 0.1799, 0.8584, 0.397], ["O", 0.9074, 0.1455, 0.5086], ["O", 0.7659, 0.9802, 0.5473], ["O", 0.6776, 0.692, 0.0926], ["Ta", 0.8682, 0.8669, 0.4994], ["O", 0.3364, 0.8109, 0.3678], ["O", 0.6426, 0.3427, 0.2413], ["O", 0.8082, 0.522, 0.9521], ["O", 0.8557, 0.5154, 0.7125], ["O", 0.1677, 0.737, 0.503], ["Ta", 0.6704, 0.3084, 0.0751], ["O", 0.852, 0.557, 0.3559], ["Ta", 0.2045, 0.5412, 0.1314], ["Ta", 0.0051, 0.8527, 0.1388], ["O", 0.7025, 0.6486, 0.5969], ["O", 0.0812, 0.5492, 0.2495], ["Ta", 0.5076, 0.0648, 0.0187], ["O", 0.5573, 0.8575, 0.7423], ["O", 0.4483, 0.3949, 0.4038], ["Ta", 0.0027, 0.4924, 0.38], ["O", 0.6922, 0.2157, 0.4763], ["O", 0.4269, 0.005, 0.1373], ["O", 0.3062, 0.6562, 0.1514], ["O", 0.3132, 0.28, 0.8237], ["O", 0.9267, 0.3501, 0.4109], ["O", 0.1055, 0.7979, 0.2544], ["O", 0.43, 0.6423, 0.7084], ["Ta", 0.0308, 0.2399, 0.4798], ["O", 0.7851, 0.766, 0.4101], ["Ta", 0.3228, 0.2878, 0.659], ["O", 0.44, 0.2237, 0.0141], ["O", 0.0696, 0.2564, 0.6419], ["O", 0.348, 0.8849, 0.7062], ["O", 0.6522, 0.4581, 0.4785], ["O", 0.8437, 0.8895, 0.166], ["O", 0.5087, 0.6817, 0.9285], ["O", 0.7509, 0.3033, 0.6719], ["O", 0.9551, 0.1426, 0.9514], ["O", 0.2453, 0.9964, 0.3], ["O", 0.0172, 0.4507, 0.0547], ["Ta", 0.2197, 0.9837, 0.683], ["Ta", 0.2964, 0.3367, 0.3648], ["Er", 0.3967, 0.6331, 0.3262], ["O", 0.0518, 0.5522, 0.5211], ["O", 0.8287, 0.3141, 0.0947], ["O", 0.9039, 0.7819, 0.6337], ["O", 0.0586, 0.2445, 0.168], ["O", 0.001, 0.9045, 0.4227], ["O", 0.2726, 0.4142, 0.0498], ["O", 0.9319, 0.6905, 0.1043], ["Ta", 0.2042, 0.5882, 0.5872], ["Ta", 0.687, 0.8486, 0.1412], ["O", 0.6879, 0.2986, 0.909], ["O", 0.2276, 0.1303, 0.0575], ["Ta", 0.5857, 0.2995, 0.3842], ["O", 0.1, 0.1505, 0.3682], ["Ta", 0.8221, 0.6691, 0.7251], ["O", 0.1207, 0.8682, 0.7516], ["O", 0.0479, 0.0067, 0.1647], ["O", 0.5967, 0.8839, 0.2643], ["O", 0.4878, 0.9788, 0.5295], ["O", 0.3463, 0.1052, 0.6765]]}, "structure_after_r2scan": {"lattice_angstrom": [[11.203, -0.165, -0.105], [-0.165, 11.905, -0.003], [-0.105, -0.003, 11.232]], "sites_fractional": [["Er", 0.5048, 0.5018, 0.6073], ["Ta", 0.7215, 0.5925, 0.4303], ["O", 0.8912, 0.1204, 0.7258], ["O", 0.4468, 0.2102, 0.3625], ["Ta", 0.9534, 0.5825, 0.9981], ["O", 0.3055, 0.4549, 0.6506], ["O", 0.2955, 0.7933, 0.9027], ["Ta", 0.6274, 0.5776, 0.9429], ["O", 0.117, 0.2801, 0.9391], ["O", 0.262, 0.2657, 0.5101], ["Er", 0.4391, 0.9798, 0.3371], ["O", 0.6589, 0.1401, 0.0742], ["O", 0.372, 0.6056, 0.4849], ["O", 0.575, 0.4546, 0.0326], ["Ta", 0.0186, 0.1912, 0.8101], ["Ta", 0.1346, 0.7535, 0.8671], ["O", 0.0549, 0.8389, 0.9962], ["O", 0.6075, 0.9153, 0.0281], ["O", 0.9164, 0.3371, 0.852], ["O", 0.135, 0.0818, 0.8006], ["Ta", 0.7686, 0.3862, 0.7865], ["O", 0.4609, 0.0368, 0.8684], ["O", 0.1824, 0.6484, 0.7479], ["O", 0.2757, 0.2562, 0.2054], ["O", 0.1312, 0.6221, 0.9945], ["O", 0.4865, 0.3179, 0.6469], ["O", 0.6411, 0.0949, 0.6898], ["O", 0.6231, 0.4961, 0.786], ["Ta", 0.1551, 0.1113, 0.209], ["O", 0.5993, 0.6081, 0.3255], ["Ta", 0.9591, 0.2864, 0.0418], ["Ta", 0.7789, 0.14, 0.5925], ["O", 0.147, 0.3752, 0.3753], ["Ta", 0.4335, 0.7721, 0.8033], ["Ta", 0.4978, 0.0124, 0.6874], ["O", 0.3209, 0.4772, 0.2657], ["O", 0.174, 0.9808, 0.5309], ["O", 0.7162, 0.7035, 0.841], ["O", 0.9611, 0.6719, 0.8467], ["Ta", 0.2857, 0.2656, 0.0034], ["Ta", 0.1791, 0.8653, 0.4007], ["O", 0.9295, 0.1569, 0.5079], ["O", 0.7706, 0.9842, 0.5284], ["O", 0.6657, 0.6787, 0.0819], ["Ta", 0.8572, 0.8594, 0.4937], ["O", 0.3395, 0.8229, 0.3706], ["O", 0.6207, 0.3306, 0.237], ["O", 0.8003, 0.5208, 0.9448], ["O", 0.8522, 0.5132, 0.7027], ["O", 0.1869, 0.7494, 0.5199], ["Ta", 0.6371, 0.3002, 0.0618], ["O", 0.8752, 0.5625, 0.3706], ["Ta", 0.2227, 0.5429, 0.1309], ["Ta", 0.9932, 0.8453, 0.1472], ["O", 0.6897, 0.6401, 0.5914], ["O", 0.1035, 0.5575, 0.2528], ["Ta", 0.5179, 0.0609, 0.0229], ["O", 0.5578, 0.8678, 0.7478], ["O", 0.4516, 0.4059, 0.4325], ["Ta", 0.0276, 0.4952, 0.3889], ["O", 0.6847, 0.1969, 0.4577], ["O", 0.4325, 0.0185, 0.1502], ["O", 0.3265, 0.6608, 0.1415], ["O", 0.3213, 0.2787, 0.8393], ["O", 0.9476, 0.3628, 0.4461], ["O", 0.1107, 0.7952, 0.2558], ["O", 0.4103, 0.6624, 0.6897], ["Ta", 0.0639, 0.2524, 0.4889], ["O", 0.7676, 0.7596, 0.403], ["Ta", 0.3297, 0.2925, 0.6705], ["O", 0.4607, 0.2287, 0.0296], ["O", 0.0933, 0.2624, 0.6628], ["O", 0.3444, 0.8944, 0.7068], ["O", 0.6646, 0.4437, 0.4784], ["O", 0.825, 0.8734, 0.1764], ["O", 0.4934, 0.6677, 0.9156], ["O", 0.761, 0.2947, 0.6565], ["O", 0.9371, 0.1495, 0.9573], ["O", 0.2427, 0.9987, 0.3029], ["O", 0.0133, 0.4477, 0.0625], ["Ta", 0.2142, 0.9889, 0.6898], ["Ta", 0.3141, 0.3335, 0.3509], ["Er", 0.421, 0.6674, 0.3106], ["O", 0.0995, 0.5469, 0.5279], ["O", 0.8045, 0.3236, 0.0927], ["O", 0.8913, 0.7797, 0.6335], ["O", 0.0343, 0.2273, 0.1722], ["O", 0.9955, 0.8891, 0.4154], ["O", 0.2809, 0.4218, 0.0398], ["O", 0.925, 0.6824, 0.1154], ["Ta", 0.2456, 0.6141, 0.596], ["Ta", 0.666, 0.8224, 0.1444], ["O", 0.6729, 0.3019, 0.8951], ["O", 0.2267, 0.1189, 0.0526], ["Ta", 0.585, 0.3061, 0.3934], ["O", 0.1163, 0.1572, 0.369], ["Ta", 0.8162, 0.6625, 0.7255], ["O", 0.1136, 0.868, 0.7539], ["O", 0.0369, 0.9984, 0.171], ["O", 0.5544, 0.836, 0.2633], ["O", 0.487, 0.9885, 0.5258], ["O", 0.3442, 0.1108, 0.6755]]}, "run_times": ["r²SCAN and HSE06 on the channel's crystal in our DFT code (4 atoms): 11 s on 16 vCPUs (Intel Xeon).", "melt, quench and vibrations of the glass with PET-MAD, 6 runs (102 atoms): 1,418 to 2,012 s each on 4 vCPUs (AMD EPYC).", "r²SCAN relaxation of the glass in our DFT code, 6 runs (102 atoms): 245 to 783 s each on 16 vCPUs (AMD EPYC, Intel Xeon).", "levels of the glass in our DFT code, once with HSE06 and twice with dielectric-dependent PBE0, 6 runs (102 atoms): 231 to 767 s each on 16 vCPUs (AMD EPYC, Intel Xeon).", "melt and quench of the insulator on the channel with PET-MAD, 10 runs (279 atoms): 890 to 1,611 s each on 16 vCPUs (AMD EPYC, Intel Xeon).", "r²SCAN relaxation of the stack in our DFT code, 10 runs (369 atoms): 392 to 779 s each on 16 vCPUs (AMD EPYC, Intel Xeon)."]}